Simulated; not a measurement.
{"formula": "BaCo2F6", "space_group": "P-31m", "property": "band gap", "method": {"name": "HSE06, without phonons or spin–orbit coupling", "program": "dft", "known_error": "In our tests on 44 magnetic insulators of 3d metals, HSE06 missed the measured gap, mostly an edge of absorption, by 0.7 eV on average, and was usually too wide."}, "notes": ["The least direct gap is taken within one spin.", "HSE06's band edges were sought on its k-mesh, at points where the ground state's bands lie at or near their edges, and where its own levels pointed to a narrower gap. So a place that symmetry doesn't fix is usually taken from those bands, and is only rough.", "Excitations within a partly filled d shell can absorb light far below this gap.", "Coordinates of k are in the reciprocal axes of the conventional cell.", "The remaining notes are on the crystal's structure and ground state.", "r²SCAN+U can choose the wrong magnetic order, or give one to a crystal that really has none."], "caution": "The crystal's structure or ground state is in some doubt; see the notes after the results.", "values": {"band_gap_eV": 5.08, "gap_type": "indirect, but nearly direct", "valence_top_at": "near k = (0.33, 0.33, 0.44)", "conduction_bottom_at": "Γ", "least_direct_gap_eV": 5.09, "least_direct_gap_at": "Γ", "sizes_of_the_largest_moments_within_atomic_spheres_μB": {"Co": 2.66}}, "structure": {"cell": {"a": 5.423, "c": 5.557}, "sites": [["Ba", "1a", 0, 0, 0], ["Co", "2d", "1/3", "2/3", 0.5], ["F", "6k", 0.368, 0, 0.3002]], "relaxed_in": "r²SCAN+U (U = 2.3 eV on Co)", "starting_structure": "a calculated one from the Alexandria database"}, "ground_state": {"method": "r²SCAN+U", "program": "dft", "energy_above_hull_meV_per_atom": 34, "band_gap_eV": 3.96, "magnetic_order": "ferromagnetic", "kind_of_order_is_decided_in_this_method": false}, "notes_on_the_results": {"notes": ["Both edges belong to the minority spin.", "The remaining notes are on the crystal's structure and ground state.", "The magnetic order is undecided, since the lowest states are too close to rank with confidence."]}, "run_times": {"this_property": ["HSE06 single point with band energies (9 atoms, 4×4×4 k-mesh, bands at 1 k-point, spin-polarised): 41 s on 16 vCPUs (AMD EPYC)."]}}